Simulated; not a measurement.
{"formula": "Pb2CdI6", "space_group": "P-31m", "property": "spin–orbit splittings at the band edges", "method": {"name": "r²SCAN with spin–orbit coupling", "program": "dft", "known_error": "In our tests on 11 semiconductors with no atom heavier than tellurium, r²SCAN's split-off energies were typically 5% under the measured ones (in Carrier and Wei, arXiv:cond-mat/0403409), while its gaps are usually too narrow, and its spin splittings have had only one test against measurement (Sakano et al., arXiv:1205.3005)."}, "notes": ["The bands, and so the gap, were made self-consistent with spin–orbit coupling, with no atom moved.", "The crystal has an inversion, which with time reversal keeps every level twofold, so no band's spins are split.", "The remaining notes are on the crystal's structure and ground state.", "Without spin–orbit coupling, the gap in r²SCAN+rVV10 of a halide of Tl or Pb is typically about 10% too narrow.", "With spin–orbit coupling a gap in r²SCAN+rVV10 is usually too narrow, so it needn't be nearer the real one than the gap without."], "structure": {"cell": {"a": 7.752, "c": 7.023}, "sites": [["Pb", "2c", "1/3", "2/3", 0], ["Cd", "1a", 0, 0, 0], ["I", "6k", 0.3127, 0, 0.2576]], "relaxed_in": "r²SCAN+rVV10", "starting_structure": "a calculated one, made by putting other elements into a structure from the Materials Project or the Crystallography Open Database and relaxing it with the learned potential PET-OMat"}, "values": {"r²SCAN_gap_without_the_coupling_eV": 2.6, "r²SCAN_gap_with_the_coupling_eV": 2.21, "valence_top_at": "A", "conduction_bottom_at": "A", "valence_spin_splitting_meV": 0, "valence_spin_splitting_coefficient_α_eV_Å": 0, "conduction_spin_splitting_meV": 0, "conduction_spin_splitting_coefficient_α_eV_Å": 0}, "ground_state": {"method": "r²SCAN+rVV10", "program": "dft", "energy_above_hull_meV_per_atom": 11, "magnetic_order": "none"}, "notes_on_the_results": {"notes": ["Without the coupling, neither edge is a threefold level that lies clear of the other bands, so no split-off energy is given."]}, "run_times": {"this_property": ["r²SCAN single point, 2 runs (9 atoms): 11 s (36 k-points) and 18 s (150 k-points) on 4 vCPUs (Intel Xeon).", "r²SCAN single point with band energies, 5 runs (9 atoms, 36 k-points): from 19 s (bands at 19 k-points) to 27 s (bands at 47 k-points) on 4 vCPUs (Intel Xeon), summing to 1.9 min.", "r²SCAN+SOC single point with band energies (9 atoms, 36 k-points, with a search for the band edges over many further k-points): 15 s on 16 vCPUs (Intel Xeon).", "Together these used 14 vCPU-minutes."]}}